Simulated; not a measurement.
{"formula": "C20H24Cl6Sn2", "space_group": "P-1", "property": "Mössbauer parameters", "of": {"nucleus": "119Sn"}, "method": {"name": "r²SCAN+rVV10", "program": "dft", "known_error": "In our tests its isomer shifts missed 27 measured ones by 0.12 mm/s on average, and its splittings were typically a quarter off, and too large for tin(II)."}, "notes": ["The parameters are for atoms at rest. Velocities are for the γ ray of 23.87 keV. The splitting has the sign of eQVzz, for the excited level's tabulated quadrupole moment Q of −132 mb (Stone, IAEA, INDC(NDS)-0833, 2021).", "The isomer shift is against CaSnO₃ or SnO₂, from the density at the nucleus by a straight line that is fitted to the measured shifts of 27 sites. How well it ranks similar crystals hasn't been tested.", "Spin–orbit coupling is left out, which can move the gradients at and beside Sn. In our tests it moved some heavy elements' by next to nothing, and Bi's in Bi₂Se₃ by over half.", "The remaining notes are on the crystal's structure and ground state.", "In a crystal of molecules, the gap in r²SCAN+rVV10 was typically 35 to 45% narrower than by G₀W₀ in our tests."], "caution": "The crystal's structure or ground state is in some doubt; see the notes after the results.", "structure": {"cell": {"a": 6.505, "b": 10.471, "c": 8.864, "alpha": 89.88, "beta": 80.72, "gamma": 91.51}, "sites": [["Sn", "2i", 0.0715, 0.2826, 0.0878], ["C", "2i", 0.0264, 0.3783, 0.3039], ["C", "2i", 0.0905, 0.9603, 0.5072], ["C", "2i", 0.1723, 0.8767, 0.3909], ["C", "2i", 0.1905, 0.9664, 0.6363], ["C", "2i", 0.2194, 0.4537, 0.3322], ["C", "2i", 0.3452, 0.8044, 0.4018], ["C", "2i", 0.3631, 0.8938, 0.647], ["C", "2i", 0.3659, 0.264, 0.4588], ["C", "2i", 0.4089, 0.3731, 0.3418], ["C", "2i", 0.4445, 0.8117, 0.5296], ["H", "2i", 0.0273, 0.6953, 0.6104], ["H", "2i", 0.1029, 0.5599, 0.7072], ["H", "2i", 0.1036, 0.8684, 0.2881], ["H", "2i", 0.1375, 0.0303, 0.7295], ["H", "2i", 0.1772, 0.5047, 0.4404], ["H", "2i", 0.246, 0.1989, 0.4266], ["H", "2i", 0.2601, 0.5275, 0.2441], ["H", "2i", 0.3026, 0.3025, 0.5712], ["H", "2i", 0.4066, 0.7432, 0.3073], ["H", "2i", 0.469, 0.334, 0.2288], ["H", "2i", 0.4391, 0.9042, 0.7468], ["H", "2i", 0.4661, 0.5641, 0.629], ["Cl", "2i", 0.2292, 0.7493, 0.0205], ["Cl", "2i", 0.2438, 0.09, 0.0554], ["Cl", "2i", 0.2805, 0.4132, 0.9043]], "relaxed_in": "r²SCAN+rVV10", "starting_structure": "a measured one from the Crystallography Open Database"}, "values": {"sites": {"Sn": {"isomer_shift_mm_per_s": 1.4, "quadrupole_splitting_mm_per_s": 2.0, "Vzz_1e21_V_per_m2": -24.0, "asymmetry": 0.18, "Vzz_axis": "towards a neighbouring C"}}}, "ground_state": {"method": "r²SCAN+rVV10", "program": "dft", "energy_above_hull_meV_per_atom": 88, "magnetic_order": "none"}, "notes_on_the_results": {"notes": ["By Löwdin's projections, Sn's valence shell holds 1.14 s and 1.67 p electrons, of which the p orbital along the axis of Vzz holds 0.64 electrons, and the two across it 0.51 each on average. These counts move charge from anions to cations, so they compare only between sites with like neighbours, and to about 0.03 electron. In our tests an imbalance of under 0.2 electron followed the gradient poorly. In a few test crystals an s electron was worth about +3.6 mm/s of shift, and a p electron −0.4.", "The remaining notes are on the crystal's structure and ground state.", "The crystal's relaxation moved far from the starting structure.", "Its volume ends 5% smaller and its cell's b ends 18% longer than in the measured structure from which it began. The calculation leaves out thermal and zero-point expansion."]}, "run_times": {"this_property": ["r²SCAN+rVV10 single point with electric field gradients (52 atoms, 72 k-points): 13 s on 16 vCPUs (AMD EPYC).", "r²SCAN+rVV10 single point (52 atoms, 72 k-points): 32 s on 16 vCPUs (Intel Xeon).", "Together these used 12 vCPU-minutes."]}}